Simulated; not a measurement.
{"formula": "NpO2", "space_group": "Fm-3m", "property": "phonon spectrum", "method": {"name": "harmonic phonons by finite displacements in r²SCAN", "program": "Our DFT code for the forces and phonopy 4.13 for the interpolation, with our own scripts for the force constants and sums", "known_error": "In our tests of r²SCAN, 11 of 136 crystals with a measured structure had an imaginary mode, and in 7 crystals whose lowest mode was at 20i to 73i cm⁻¹, VASP's lay within 9 cm⁻¹ of it."}, "notes": ["The force constants are from frozen waves at 8 distinct wavevectors, on a superlattice that is at least 15 Å across.", "The LO–TO splitting is from Born charges and ε∞ found by perturbation theory in our DFT code with PBEsol+U, on the crystal as relaxed in PBEsol+U, with a U of 4 eV on Np, so the longitudinal modes and the highest frequency are less sure than the rest.", "The optical frequencies at Γ are without the shift of the longitudinal modes.", "The zone's boundary is listed only where a wave doubles the cell.", "The dispersion's lines are in the reciprocal axes of the conventional cell, and run from Γ up to the wave that doubles the primitive cell. A point with * is interpolated, which is least sure for the lowest branches, and can make a real mode imaginary. At ζ = 0 the longitudinal modes have their shift for that direction.", "A negative frequency is an imaginary one.", "The vibrations are calculated without spin–orbit coupling, which can shift them with such heavy atoms.", "We haven't tested the vibrations of any compound of Np, Pu, Am or Cm against measurement.", "The remaining notes are on the crystal's structure and ground state.", "A partly filled 5f shell has several states in r²SCAN, and a calculation can end in one that is up to 0.1 eV per atom above the lowest, with another gap and another ranking of the magnetic orders.", "The ground state's moments on neptunium are the spins alone, without the orbital moments that spin–orbit coupling brings. The real moments on neptunium, and their order, may be quite different, or they may vanish.", "r²SCAN puts the filled 5f levels of neptunium too high and the empty ones too low, so the real gap may be much wider than r²SCAN's, as it was by 1.5 to 2 eV in our tests of three dioxides.", "With spin–orbit coupling a gap in r²SCAN is usually too narrow, so it needn't be nearer the real one than the gap without.", "r²SCAN can choose the wrong magnetic order, or give one to a crystal that really has none."], "caution": "Some of these results are doubtful; see the notes after them.", "values": {"has_imaginary_modes": true, "most_imaginary_frequency_cm-1": -277, "most_imaginary_at": "W", "highest_frequency_cm-1": 583, "optical_frequencies_at_gamma_cm-1": [299, 299, 299, 441, 441, 441], "highest_longitudinal_frequency_at_gamma_cm-1": 553, "frequencies_at_zone_boundary_cm-1": {"X": [-256, -256, 123, 123, 213, 238, 445, 445, 583], "L": [104, 104, 184, 348, 348, 351, 351, 417, 512]}, "dispersion_cm-1": {"(ζ, 0, 0)": {"ζ = 0": [0, 0, 0, 299, 299, 441, 441, 441, 553], "ζ = 1/4*": [27, 27, 88, 277, 277, 418, 443, 443, 550], "ζ = 1/2": [21, 21, 157, 209, 209, 361, 440, 440, 552], "ζ = 3/4*": [-176, -176, 132, 132, 199, 286, 441, 441, 571], "ζ = 1": [-256, -256, 123, 123, 213, 238, 445, 445, 583]}, "(ζ, ζ, 0)": {"ζ = 0": [0, 0, 0, 299, 299, 441, 441, 441, 553], "ζ = 1/4*": [50, 70, 103, 264, 318, 412, 425, 444, 528], "ζ = 1/2": [105, 121, 157, 185, 318, 370, 376, 443, 536], "ζ = 3/4*": [-125, -65, 118, 147, 188, 281, 428, 448, 568], "ζ = 1": [-256, -256, 123, 123, 213, 238, 445, 445, 583]}, "(ζ, ζ, ζ)": {"ζ = 0": [0, 0, 0, 299, 299, 441, 441, 441, 553], "ζ = 1/8*": [40, 40, 65, 299, 299, 434, 434, 440, 537], "ζ = 1/4": [74, 74, 124, 307, 307, 413, 413, 428, 518], "ζ = 3/8*": [96, 96, 167, 326, 326, 381, 381, 416, 514], "ζ = 1/2": [104, 104, 184, 348, 348, 351, 351, 417, 512]}}, "density_of_states": {"bin_width_cm-1": 40, "percent_of_modes": [1, 4, 11, 12, 8, 4, 6, 7, 6, 7, 10, 8, 1, 8, 2], "percent_imaginary": 5.4}, "mean_frequency_cm-1": null, "zero_point_energy_meV_per_atom": null, "vibrational_entropy_J_per_K_mol_atoms": null, "isochoric_heat_capacity_J_per_K_mol_atoms": null}, "measured": ["The measured heat capacity is 22.07 J/(K·mol of atoms), at 298.15 K, from low-temperature heat-capacity measurements (quoted by Beneš et al., The Journal of Chemical Thermodynamics, 2011).", "The measured standard entropy is 26.77 J/(K·mol of atoms), at 298 K (assessed by Konings et al., Journal of Physical and Chemical Reference Data, 2014).", "A measured heat capacity is at constant pressure, and so tends to lie above one at constant volume. It also includes any share of the spins and of the conduction electrons.", "A measured entropy includes any share of the spins and of the conduction electrons, and what expansion adds, which a value at a fixed volume leaves out.", "Measured: zone-centre LO phonon 568 cm⁻¹ (1LO Raman band, Raman spectroscopy)."], "structure": {"cell": {"a": 5.429}, "sites": [["Np", "4a", 0, 0, 0], ["O", "8c", 0.25, 0.25, 0.25]], "relaxed_in": "r²SCAN", "starting_structure": "a measured one from the Crystallography Open Database"}, "ground_state": {"method": "r²SCAN", "program": "our DFT code", "energy_above_hull_meV_per_atom": 0, "magnetic_order": "ferromagnetic"}, "notes_on_the_results": {"notes": ["There are imaginary modes at 2 of the 8 wavevectors that were calculated. The lowest calculated mode is 277i cm⁻¹ at W. It has 100% of its kinetic energy on O. O moves furthest. So the crystal, as calculated, would distort at 0 K.", "The sums over the modes don't count as values, since they need every mode to be real. With every imaginary mode, which is 5.4% of all, taken as a real one of the same size, the sums over the zone give a mean frequency of 285 cm⁻¹, a zero-point energy of 53.1 meV per atom, and at 298 K an entropy of 23.9 and a heat capacity of 20.8 J/(K·mol of atoms). The lowest gap in the spectrum runs from 477 to 512 cm⁻¹.", "The forces are those of its calculated ferromagnetic order at 0 K."]}, "run_times": {"this_property": ["Our DFT code, r²SCAN single point (3 atoms, 12×12×12 k-mesh, spin-polarised): 10 s on 4 vCPUs (AMD EPYC).", "Our DFT code, r²SCAN single point, 14 runs (spin-polarised): from 54 s (3 atoms, 12×12×12 k-mesh) to 4.8 min (12 atoms, 432 k-points) on 16 vCPUs (AMD EPYC), summing to 41 min.", "Our DFT code, PBEsol+U single point, 5 runs (3 atoms, spin-polarised): from 2 s (6×6×6 k-mesh) to 6 s (1,024 k-points) on 4 vCPUs (AMD EPYC), summing to 15 s.", "Our DFT code, PBEsol+U search for the lowest filling of the orbitals, 2 runs (3 atoms, 4×4×4 k-mesh, spin-polarised, light settings): 2 to 7 s each on 4 vCPUs (AMD EPYC).", "Our DFT code, PBEsol+U relaxation (3 atoms, 6×6×6 k-mesh, spin-polarised, 4 steps): 7 s on 4 vCPUs (AMD EPYC).", "Our DFT code, PBEsol+U single point with band energies, 2 runs (3 atoms, 1,024 k-points, spin-polarised): 6 s (bands at 87 k-points) and 6 s (bands at 36 k-points) on 4 vCPUs (AMD EPYC).", "Our DFT code, PBEsol+U DFPT permittivity and Born charges with their ground state (3 atoms, 7×7×7 k-mesh, spin-polarised): 12 s on 4 vCPUs (AMD EPYC).", "phonopy, phonon spectrum and thermal properties from given force constants (3 atoms): 2 s on 4 vCPUs (AMD EPYC).", "phonopy, phonon density of states from given force constants (3 atoms): 3 s on 4 vCPUs (AMD EPYC).", "phonopy, phonon dispersion from given force constants (3 atoms): 2 s on 4 vCPUs (AMD EPYC).", "Together these used 11 vCPU-hours."]}}